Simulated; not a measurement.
{"formula": "Pd8SnGe2", "space_group": "C2/m", "property": "plasma frequency and Fermi velocity", "method": {"name": "r²SCAN", "program": "The DFT code and BoltzTraP2 26.3.1", "known_error": "In our tests on 28 metals, its plasma frequencies missed the measured ones by 13% in the median and were mostly too high, most of all in the magnets Fe and FeSn, at 1.7 and 2.6 times the measured."}, "notes": ["BoltzTraP2 interpolated the bands from 947 irreducible k-points. The sums over the Fermi surface are at 300 K, without spin–orbit coupling. The plasma frequency is Drude's, unscreened. All electrons are taken to have one mean free path λ, which isn't calculated. Correlations that make electrons heavier are left out."], "structure": {"cell": {"a": 14.549, "b": 4.029, "c": 6.294, "beta": 111.43}, "sites": [["Pd", "4i", 0.0958, 0, 0.4715], ["Pd", "4i", 0.1758, 0, 0.9478], ["Pd", "4i", 0.3141, 0, 0.7158], ["Pd", "4i", 0.4672, 0, 0.2466], ["Sn", "2a", 0, 0, 0], ["Ge", "4i", 0.3106, 0, 0.319]], "relaxed_in": "r²SCAN", "starting_structure": "a calculated one from the Alexandria database"}, "values": {"plasma_frequency_eV": 4.76, "rms_fermi_velocity_1e5_m_per_s": 5.96, "resistivity_times_mean_free_path_1e-16_ohm_m2": 13.8, "lowest_plasma_frequency_eV": 3.81, "highest_plasma_frequency_eV": 5.24, "resistivity_times_mean_free_path_along_best_axis_1e-16_ohm_m2": 11.8, "resistivity_times_mean_free_path_along_worst_axis_1e-16_ohm_m2": 19.2}, "ground_state": {"method": "r²SCAN", "program": "dft", "energy_above_hull_meV_per_atom": 34, "magnetic_order": "none"}, "notes_on_the_results": {"notes": ["The plasma frequency is 5.24 eV at 4° from c, 5.10 along b and 3.81 at 4° from the normal to the bc plane, with a root mean square of 4.76. On their own k-mesh, these sums have 0.38 states per eV and atom at the Fermi level.", "The resistivity times λ is 11.8 × 10⁻¹⁶ Ω m² at 6° from c, 12.4 along b and 19.2 at 6° from the normal to the bc plane, with a harmonic mean of 13.8."]}, "run_times": {"this_property": ["r²SCAN single point with band energies, 5 runs (11 atoms, 300 k-points): from 14 s (bands at 128 k-points) to 30 s (bands at 947 k-points) on 16 vCPUs (AMD EPYC), summing to 1.9 min.", "BoltzTraP2, band interpolation and Boltzmann transport, 3 runs (11 atoms, 5 bands): from 4 s (128 irreducible k-points) to 9 s (947 irreducible k-points) on 4 vCPUs (AMD EPYC), summing to 19 s.", "Together these used 32 vCPU-minutes."]}}